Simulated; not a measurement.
{"formula": "Cr2TiO5", "space_group": "C2/c", "property": "relaxed structure and formation energy", "method": {"name": "r²SCAN+U (U = 1 eV on Cr and 1.4 eV on Ti)", "program": "dft", "known_error": "On oxides and halides with a U in our tests, it missed measured formation enthalpies by 0.03 eV per atom and volumes by 1% on average. Its competing phases and elements may have used any of our builds. Put on one zero, their energies agreed within 0.13 meV per atom in nine of ten, but about one magnetic run in fifty ended in another state."}, "notes": ["A learned potential took the relaxation's first steps, and DFT finished it. No distortion of lower symmetry was looked for, except any that an order of spins or orbitals brings, so the crystal may be unstable against one.", "The hull is built from a list of measured and predicted phases of these elements, in the same method. Most of those were relaxed by a learned potential and then loosely by DFT, which in a few left the potential's cell as it was.", "The energies of the metals with a U, and of O₂, F₂ and Cl₂, each have a shift that is fitted to measured formation enthalpies.", "A label such as O1 counts that element's sites, in the structure's order.", "The formation energy is relative to Cr's fitted energy, Ti's fitted energy and O₂'s fitted energy.", "The relaxed crystal is itself among the listed phases, one from the Materials Project.", "Its gap is called direct or indirect in the zone of the magnetic cell, which is twice as large as the crystal's primitive cell and folds its bands.", "In our tests on oxides, the gap in r²SCAN with a U missed measured ones by 0.5 eV on average, and was about as often too wide as too narrow.", "r²SCAN+U can choose the wrong magnetic order, or give one to a crystal that really has none."], "structure": {"cell": {"a": 9.789, "b": 5.028, "c": 7.135, "beta": 111.72}, "sites": [["Cr", "8f", 0.1233, 0.4933, 0.2135], ["Ti", "4a", 0, 0, 0], ["O", "4e", 0, 0.8068, 0.25], ["O", "8f", 0.0828, 0.3366, 0.4458], ["O", "8f", 0.1876, 0.1512, 0.1524]], "relaxed_in": "r²SCAN+U (U = 1 eV on Cr and 1.4 eV on Ti)", "before_relaxation": {"source": "a calculated one from the Alexandria database", "space_group": "C2/c", "cell": {"a": 10.047, "b": 5.08, "c": 7.228, "beta": 111.94}, "sites": [["Cr", "8f", 0.1247, 0.493, 0.2136], ["Ti", "4a", 0, 0, 0], ["O", "4e", 0, 0.8057, 0.25], ["O", "8f", 0.0807, 0.3352, 0.4445], ["O", "8f", 0.1854, 0.1463, 0.1514]]}}, "values": {"formation_energy_eV_per_atom": -2.667, "energy_above_hull_meV_per_atom": 55, "band_gap_eV": 2.0, "gap_is_direct": false, "least_direct_gap_eV": 2.06, "density_g_per_cm3": 4.72, "volume_Å3_per_atom": 10.2, "magnetic_order": "antiferromagnetic", "kind_of_order_is_decided_in_this_method": true, "net_moment_μB_per_formula_unit": 0.0, "dimensions_of_bonding": 3, "is_polar": false, "nearest_neighbours_Å": {"Cr–O": 1.91, "Ti–O": 1.91}, "neighbours": {"Cr": "6 O at 1.91 to 2.07 Å [CrO₆ octahedron, angles 80 to 102°]", "Ti": "6 O (2 at 1.91, 2 at 1.98 and 2 at 2.03 Å) [TiO₆ octahedron, angles 84 to 96°]", "O1": "2 Ti at 2.03 Å and 2 Cr at 2.06 Å", "O2": "1 Ti at 1.98 Å and 3 Cr (1 at 1.99, 1 at 2.00 and 1 at 2.07 Å)", "O3": "1 Ti at 1.91 Å and 2 Cr at 1.91 and 1.94 Å"}, "shortest_distances_of_other_pairs_Å": {"Cr–Cr": 2.65, "Cr–Ti": 2.93, "Ti–Ti": 3.57}, "lowest_mixture_of_other_formulas": [{"formula": "Cr2O3", "space_group": "R-3c", "share_of_atoms": 0.625, "formation_energy_eV_per_atom": -2.375, "structure_is_from": "the Materials Project"}, {"formula": "TiO2", "space_group": "I4_1/amd", "share_of_atoms": 0.375, "formation_energy_eV_per_atom": -3.301, "structure_is_from": "the Materials Project"}], "energy_above_that_mixture_meV_per_atom": 55}, "notes_on_the_results": {"notes": ["Through its 6 O, Cr shares a face with 1 Cr, edges with 1 Cr and 2 Ti, and corners with 4 Cr (Cr–O–Cr 126°) and 3 Ti. Through its 6 O, Ti shares edges with 4 Cr, and corners with 6 Cr and 2 Ti (Ti–O–Ti 123°).", "Another structure of this formula, one from OQMD in space group Cmcm, lies 12 meV per atom below the crystal. That structure has a formation energy of −2.679 eV per atom and 11.1 Å³ per atom, and is listed with 16 atoms in its primitive cell. On its own mesh of k-points, that structure's gap is 1.8 eV in r²SCAN+U (a full calculation may find another magnetic order, and a gap that differs by about 1 eV).", "The TiO₂ in the mixture lies 8 meV per atom below its usual form, which is in space group P4_2/mnm (COD 9001681).", "Occupations of the d shells' natural orbitals, out of 1 for each spin, with U = 1 eV on Cr and 1.4 eV on Ti: Cr, majority 0.98, 0.97 × 2, 0.32, 0.30 and minority 0.24, 0.22, 0.11, 0.09 × 2; Ti, 0.31, 0.28, 0.20, 0.15, 0.13 in both spins."]}, "run_times": {"relaxation_and_ground_state": ["The learned potential PET-OMat, first guess at the structure, which DFT may not use (16 atoms): 10 s on 4 vCPUs (Intel Xeon).", "r²SCAN+U single point, 7 runs (16 atoms): from 10 s (60 k-points, light settings) to 18 s (60 k-points, spin-polarised, light settings) on 4 vCPUs (AMD EPYC), summing to 1.7 min.", "r²SCAN+U single point, 9 runs (spin-polarised): from 7 s (16 atoms, 60 k-points, light settings) to 34 s (32 atoms, 120 k-points) on 16 vCPUs (AMD EPYC), summing to 2.0 min.", "r²SCAN+U relaxation, 3 runs (spin-polarised): from 11 s (16 atoms, 60 k-points, 5 steps) to 26 s (32 atoms, 36 k-points, 6 steps) on 16 vCPUs (AMD EPYC), summing to 53 s.", "r²SCAN+U single point with band energies, 3 runs (32 atoms, 120 k-points, spin-polarised): from 40 s (bands at 50 k-points) to 51 s (bands at 90 k-points) on 16 vCPUs (AMD EPYC), summing to 2.3 min.", "Together these used 90 vCPU-minutes."]}}